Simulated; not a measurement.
{"formula": "Fe2AlGe", "space_group": "Fm-3m", "property": "magnetocrystalline anisotropy and orbital moments", "method": {"name": "r²SCAN with spin–orbit coupling, by second variation with a local stand-in for r²SCAN's exchange–correlation kernel in the spins' response", "program": "dft", "known_error": "We haven't tested its orbital moments against measurements."}, "notes": ["In the calculated order, spins are opposed in all of the Fe–Fe pairs at 2.86 Å and in none at 4.05 Å. The real crystal's pattern can be another.", "Orbital moments are means over a site's atoms, within atomic spheres, in second variation, and positive where parallel to the atom's spin.", "The finest k-mesh has 729 points, with 39 empty bands and a smearing of 0.1 eV.", "The remaining notes are on the crystal's structure and ground state.", "r²SCAN puts the magnetic metals Cr, Fe and Co too low in energy beside many of their compounds, so one that has been made can seem unstable, most of all where that element is among its competing phases.", "r²SCAN can give a metal moments that are too large, or that the real one lacks, and can choose the wrong order."], "values": {"anisotropy_constant_MJ_per_m3": null, "orbital_moments_μB": {"spins along a": {"Fe": 0.035}}}, "structure": {"cell": {"a": 5.722}, "sites": [["Fe", "8c", 0.25, 0.25, 0.25], ["Al", "4a", 0, 0, 0], ["Ge", "4b", 0.5, 0.5, 0.5]], "relaxed_in": "r²SCAN", "starting_structure": "a calculated one from the Materials Project"}, "ground_state": {"method": "r²SCAN", "program": "dft", "energy_above_hull_meV_per_atom": 198, "magnetic_order": "antiferromagnetic"}, "notes_on_the_results": {"notes": ["Spin–orbit coupling is added to the collinear state by second variation. In r²SCAN the spin moments within atomic spheres are Fe ±1.16 μB.", "The crystal and its order are cubic, so to second order in the coupling no direction is favoured. The fourth-order constant that is left isn't calculated. In a metal it is usually some hundredths of a MJ/m³, but can be much more where an atom has a large orbital moment."]}, "run_times": {"this_property": ["r²SCAN single point with force-theorem magnetic anisotropy (4 atoms, 9×9×9 k-mesh, spin-polarised): 25 s on 4 vCPUs (AMD EPYC)."]}}